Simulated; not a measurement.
{"formula": "Cu2CdGeSe3S", "space_group": "Cm", "property": "point defect", "of": {"defect": "S vacancy"}, "method": {"name": "DD-RSH-CAM supercell at one k-point, with the atoms held where r²SCAN left them after a search in PBEsol, and corrected for its size", "program": "VASP 6.6.1, with our DFT code for the band gap and the permittivities, and pydefect 0.10.1 for the correction", "known_error": "Seven anion vacancies' levels were 0.2 eV from measured ones on average."}, "notes": ["Those differ slightly, which adds to the error of any difference between the runs, and can by itself fail a check.", "The remaining notes are on the crystal's structure and ground state.", "r²SCAN puts Cu's and Ag's filled d levels too high, so such a compound's gap is typically 0.6 to 1.1 eV too narrow, and can close."], "caution": "Some of these results are doubtful; see the notes after them.", "structure": {"cell": {"a": 8.054, "b": 8.074, "c": 6.76, "beta": 126.05}, "sites": [["Cu", "4b", 0, 0.2356, 0], ["Cd", "2a", 0.4869, 0, 0.4781], ["Ge", "2a", 0.9993, 0, 0.4831], ["Se", "2a", 0.6307, 0, 0.2102], ["Se", "4b", 0.1311, 0.2315, 0.757], ["S", "2a", 0.0929, 0, 0.2239]], "relaxed_in": "r²SCAN", "starting_structure": "a calculated one from the Open Quantum Materials Database"}, "values": {"host_band_gap_eV": 1.39, "stable_charges": [0], "further_charges_may_be_stable": true, "transition_levels": []}, "ground_state": {"method": "r²SCAN", "program": "our DFT code", "energy_above_hull_meV_per_atom": 9, "magnetic_order": "none"}, "notes_on_the_results": {"notes": ["Charges from +2 to 0 were calculated, in a supercell of 48 atoms whose images lie 10.5 Å apart. There, at one mean-value k-point, away from Γ, VASP relaxed six defect structures with PBEsol, and then, with r²SCAN, the best at each charge that the defect held. A relaxation stops, often at its first step in the second functional, once it is predicted to gain under 4 meV more in the first or 8 meV in the second, and that gain is counted. One that runs out of steps may have up to 50 meV left. The size correction (after Kumagai and Oba) uses a static permittivity of 11.6 to 12.0 by axis, from our DFT code's perturbation theory with r²SCAN. That functional gives this crystal a direct gap of only 0.30 eV, so the permittivity is a rough one, from a coarse k-mesh that avoids the points of high symmetry.", "VASP then ran DD-RSH-CAM on one of the defect's structures and on the perfect cell, with the atoms held. Those are the states that were stable in r²SCAN or might become so, and the hybrid hasn't tested any other charge. The valence-band top is the perfect cell's highest level, moved by r²SCAN's step from its k-point to the true top, and the gap of 1.4 eV is DD-RSH-CAM's by our DFT code. DD-RSH-CAM's share of exact exchange falls from 100% at short range to 9% at long range, which is the inverse of the crystal's electronic permittivity, and is half way between at 0.4 Å. In our tests DD-RSH-CAM gives Cu₂O its measured gap, but makes those of CuCl, CuBr and CuI 0.5 to 0.8 eV too wide.", "The defect is neutral at every Fermi level, with no level found in the gap. No positive state was found to be stable in the gap. No negative state was found to be stable in the gap.", "Counting from the valence-band top, the study from r²SCAN's energies, in HSE06's gap of 1.0 eV, has no level in the gap.", "At a charge of 0, its 2 nearest Cu (at first 2.27 Å away) move about 0.7 Å outwards, its nearest Ge (at first 2.28 Å away) moves about 0.35 Å inwards, and its nearest Cd (at first 2.57 Å away) moves about 0.55 Å inwards.", "No run was made at a negative charge, since the search stops where PBEsol shows no level of the defect's own for more electrons, so such a state isn't ruled out."]}, "run_times": {"this_property": ["Our DFT code, r²SCAN DFPT permittivity and Born charges with their ground state (8 atoms, 245 k-points, 1,215-point k-mesh for the density and further k-points of its own for the field's response): 3.1 min on 16 vCPUs (AMD EPYC).", "Our DFT code, RPA@r²SCAN dielectric matrix at one q-point with its ground state (8 atoms, 4 k-points, 741 empty bands, 150 eV screening cutoff): 42 s on 16 vCPUs (AMD EPYC).", "Our DFT code, DD-RSH-CAM single point (8 atoms, 80 k-points): 2.3 min on 16 vCPUs (AMD EPYC).", "Our DFT code, DD-RSH-CAM's screened stand-in single point with band energies (8 atoms, 80 k-points, bands at 1 k-point): 1.9 min on 16 vCPUs (AMD EPYC).", "Our DFT code, r²SCAN single point (8 atoms, 60 k-points): 16 s on 4 vCPUs (Intel Xeon Platinum 8175M).", "Our DFT code, HSE06 single point with band energies (8 atoms, 80 k-points, bands at 1 k-point): 80 s on 16 vCPUs (AMD EPYC).", "Our DFT code, r²SCAN single point with band energies (8 atoms, 5×5×5 k-mesh, bands at 4 k-points): 15 s on 4 vCPUs (AMD EPYC).", "Our DFT code, r²SCAN DFPT permittivity and Born charges with their ground state (8 atoms, 48 k-points): 2.5 min on 16 vCPUs (AMD EPYC).", "Our DFT code, r²SCAN DFPT Γ-point phonons with their ground state (8 atoms, 48 k-points): 15 min on 16 vCPUs (AMD EPYC).", "pydefect, finite-size charge corrections, 3 runs: 2 s each on 4 vCPUs (AMD EPYC), summing to 6 s.", "Its runs, timed or not, include those on the perfect crystal, and the semilocal search for the defect's structures."]}}